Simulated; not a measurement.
{"property": "migration barrier of a dopant or an impurity", "host": "Y3Al5O12", "host_structure": "garnet", "guest": "Ru", "defect": "interstitial Ru", "charge": 4, "unpaired_electrons": 2, "choice_of_charge": "A rough first look in r²SCAN tried the charges +4, +3, +2 and +1. This one was taken as the lowest of those over part of the gap. It needn't be the stable one at a given Fermi level.", "definition": "The highest point of the lowest path that was found on which the guest can travel without end in at least one direction, counted from the defect's lowest form (a form is a relaxed local minimum), at a fixed charge and spin. As for diffusion in equilibrium, the path needn't pass through that form, though a guest that starts there has to get out of it first. The guest may take a host atom's site while that atom stays beside it (within 3.3 Å for the lowest form, unless the path has a lower one, and about 4.7 Å on the way, or 0.3 Å more in the larger cell). It leaves out the energy to form the defect, and any trapping at others.", "method": "Plane-wave PAW DFT in our DFT code, on the host's r²SCAN lattice, with the supercell fixed and all atoms free. Forms were relaxed from many starts and joined by climbing-image elastic bands, in r²SCAN at 420 eV, in 80 sites with one mean-value k-point. The search then went on from its low forms and hops in 320 sites with the Γ point. In all it took 382 relaxations and 332 bands in r²SCAN. r²SCAN's barrier is from single points on the deciding structures, at 520 eV with one mean-value k-point. HSE06's adds to each of those the change from r²SCAN to HSE06 in the 80-site cell, where both relaxed the forms and the bands. HSE06 had no search of its own. The number of unpaired electrons was held, and a path on which it changes could be lower. A charged cell has a uniform background, and no correction, which would nearly cancel in a barrier. There is no zero-point, thermal, spin–orbit or added dispersion term.", "known_errors": "Against measured barriers of interstitials, r²SCAN missed 13 in covalent semiconductors, mostly silicon, by 0.11 eV on average (at worst 0.75 too low); 5 of H, Li and He in TiO₂, SnO₂ and In₂O₃ by 0.42 eV on average (at worst 1.15 too low); and 10 loosely measured ones, most in nitrides, by 0.43 eV on average (at worst 1.15 too low). HSE06 did about as well. None was of a halogen or in HfO₂, ZrO₂ or Al₂O₃, and a measured barrier can include trapping or be along a harder direction. The search can miss a lower form or path. A second one, with other random starts and twice the effort, moved 3 of 97 barriers by over 0.1 eV. VASP, on the same structures, came within 0.02 eV of 18 r²SCAN barriers of closed-shell defects in hosts with a gap, on average, and 0.11 at worst.", "doubts": ["Some of these results are doubtful; see the notes after them."], "migration_barrier_eV": {"r2SCAN": 1.58, "HSE06": 1.7}, "r2SCAN_barrier_is_for_travel": "in all three dimensions", "directions": {"about": "These are r²SCAN's as relaxed, and those by extent count from form A. Directions and planes are in the conventional cell, and stand for their equivalents, which together may span more dimensions than one path does. All but the lowest had a lighter search, and so are upper bounds.", "r2SCAN_barriers_by_extent_of_travel_eV": {"in all three dimensions": 1.58}, "if_it_never_rests_on_a_host_site": {"r2SCAN_barrier_eV": 1.35, "from_a_form_whose_r2SCAN_energy_is_eV": 0.23, "which_is": "Ru between the sites. Nearest to the guest are 6 O at 1.82 to 2.15 Å."}}, "path": {"about": "Structures and energies here are r²SCAN's as relaxed, before the final single points, and energies count from form A. A letter stands for all of a form's copies by symmetry, and a hop may be taken either way. Up to five of the lowest forms are listed, with those on the path. Other atoms than those named may lie well off their sites.", "forms": {"A": {"r2SCAN_energy_eV": 0.0, "is": "Ru on a site of Al, with a displaced Al atom 2.9 Å from it. Nearest to the guest are 6 O at 1.94 to 2.09 Å."}, "B": {"r2SCAN_energy_eV": 0.23, "is": "Ru between the sites. Nearest to the guest are 6 O at 1.82 to 2.15 Å."}, "C": {"r2SCAN_energy_eV": 0.28, "is": "Ru between the sites. Nearest to the guest are 6 O at 1.85 to 2.12 Å."}, "D": {"r2SCAN_energy_eV": 0.39, "is": "Ru between the sites. Nearest to the guest are 6 O at 1.90 to 2.11 Å."}, "E": {"r2SCAN_energy_eV": 0.57, "is": "Ru on a site of Al, with a displaced Al atom 3.1 Å from it. Nearest to the guest are 6 O at 1.94 to 2.06 Å."}, "F": {"r2SCAN_energy_eV": 0.62, "is": "Ru between the sites, with a displaced Al atom 2.7 Å from it. Nearest to the guest are 6 O at 1.86 to 2.22 Å."}, "G": {"r2SCAN_energy_eV": 0.77, "is": "Ru 0.9 Å from a site of Al, with a displaced Al atom 2.7 Å from it. Nearest to the guest are 6 O at 1.85 to 2.25 Å."}, "H": {"r2SCAN_energy_eV": 0.96, "is": "Ru between the sites, with a displaced Al atom 2.5 Å from it. Nearest to the guest are 6 O at 1.82 to 2.18 Å."}, "I": {"r2SCAN_energy_eV": 1.0, "is": "Ru between the sites, with a displaced Al atom 2.5 Å from it. Nearest to the guest are 6 O at 1.82 to 2.18 Å."}, "J": {"r2SCAN_energy_eV": 1.15, "is": "Ru 0.9 Å from a site of Al, with a displaced Al atom 2.6 Å from it. Nearest to the guest are 5 O at 1.82 to 2.15 Å."}}, "hops": [{"hop": 1, "between": ["B", "C"], "largest_moves": "Al by 0.8 Å", "r2SCAN_energies_along_it_eV": [0.23, 0.41, 0.36, 0.32, 0.28]}, {"hop": 2, "between": ["B", "G"], "largest_moves": "Ru by 1.2 Å", "r2SCAN_energies_along_it_eV": [0.23, 0.71, 1.05, 1.48, 0.92, 0.77]}, {"hop": 3, "between": ["G", "J"], "largest_moves": "Al by 1.6 Å and Ru by 1.3 Å", "r2SCAN_energies_along_it_eV": [0.77, 1.16, 1.2, 1.58, 1.54, 1.51, 1.15], "is_the_highest": true, "its_moments_or_occupations_change_on_the_way": true}, {"hop": 4, "between": ["J", "H"], "largest_moves": "Al by 1.1 Å", "r2SCAN_energies_along_it_eV": [1.15, 1.24, 1.37, 1.13, 0.96]}, {"hop": 5, "between": ["F", "H"], "largest_moves": "Al by 1.4 Å", "r2SCAN_energies_along_it_eV": [0.62, 0.86, 1.39, 1.11, 0.96]}, {"hop": 6, "between": ["I", "F"], "largest_moves": "Al by 1.3 Å", "r2SCAN_energies_along_it_eV": [1.0, 1.16, 1.42, 0.98, 0.62]}, {"hop": 7, "between": ["G", "I"], "largest_moves": "Al by 0.8 Å", "r2SCAN_energies_along_it_eV": [0.77, 0.9, 1.19, 1.1, 1.0]}], "a_sequence_of_hops_that_repeats": [1, 1, 2, 3, 4, 5, 6, 7, 3, 4, 5, 6, 7, 2], "at_the_highest_saddle": "Nearest to the guest are 2 O at 1.84 to 1.88 Å and 4 O at 2.08 to 2.19 Å.", "r2SCAN_top_of_the_lowest_path_found_that_passes_through_A_as_relaxed_eV": 2.59}, "r2SCAN_as_relaxed_by_sites_in_the_supercell_eV": {"80": 1.7, "320": 1.58, "80, for the larger cell's form and saddle": 1.66}, "structures": {"about": "The cells are the host's r²SCAN ones. The atoms are those within 4.5 Å of the guest, in Å from it, as r²SCAN relaxed them. The saddle needn't lie beside the lowest form.", "space_group": "Ia-3d (230)", "conventional_cell_ang": [[12.009, 0.0, 0.0], [0.0, 12.009, 0.0], [0.0, 0.0, 12.009]], "supercell_ang": [[12.009, 12.009, 0.0], [12.009, -12.009, 0.0], [-12.009, 0.0, -12.009]], "lowest_form": ["Ru 0.00 0.00 0.00", "O 1.83 -0.58 -0.30", "O -1.82 0.62 0.41", "O -0.36 -1.82 0.69", "O -0.63 -0.40 -1.84", "O 0.60 0.65 1.83", "O 0.48 1.97 -0.49", "Al 1.12 2.41 1.27", "Y -0.07 1.43 -3.08", "Al 0.03 -1.57 -3.02", "Al -1.52 -3.05 0.03", "Al 3.07 0.02 -1.47", "Al -3.05 -0.04 1.58", "Y -3.10 -0.04 -1.48", "Y 1.53 -3.10 0.06", "Y 0.02 -1.55 3.11", "Y -1.67 3.06 0.05", "Al -0.22 1.51 3.21", "Y 3.22 -0.08 1.59", "O 1.22 -2.65 -2.32", "O -2.62 -2.39 -1.17", "O 2.42 1.22 -2.58", "O -2.36 -1.22 2.68", "O -1.27 2.64 2.39", "O 2.82 2.28 1.32", "Al 1.12 3.65 -1.07", "O 0.48 4.05 0.66", "O -1.28 3.32 -2.29", "O 0.62 -0.40 -4.19", "O -2.42 1.20 -3.32", "O -0.36 -4.23 -0.55", "O -4.22 -0.62 0.42", "O 2.36 -1.20 3.40", "O -3.43 2.37 -1.14", "O 4.27 0.57 -0.33", "O 3.39 -2.41 1.26", "O 1.22 -3.38 2.44", "O 1.15 2.64 3.26", "O -0.65 0.30 4.32"], "highest_saddle": ["Ru 0.00 0.00 0.00", "O 0.21 -1.42 1.15", "O -0.26 1.40 -1.23", "O 1.21 -0.94 -1.40", "O -1.36 0.91 1.34", "O -2.06 -0.33 -0.55", "O 1.92 1.06 0.02", "Al 1.67 0.84 -1.82", "Al -2.18 1.62 -0.35", "Y -2.18 -1.79 1.33", "Al -2.00 -1.64 -1.78", "Al -0.50 1.50 2.79", "Y 0.89 3.09 -0.11", "Y 0.94 -3.08 -0.25", "O -1.48 -2.84 -0.62", "O -0.92 -1.00 -2.99", "Al 0.93 -1.61 2.89", "O 0.55 0.23 3.40", "O 0.63 2.70 2.18", "O -1.52 3.28 0.11", "O 2.66 -0.91 2.40", "Al 0.80 -1.61 -3.30", "O 1.16 0.24 -3.69", "Y -0.68 1.62 -3.46", "O -2.52 2.09 -2.09", "O 1.43 2.51 -2.67", "O -0.90 -2.21 3.19", "Y 2.43 1.47 2.92", "O 3.39 0.67 -2.35", "O 1.30 -3.35 2.21", "O -3.87 1.73 0.33", "O 3.27 -2.73 0.10", "Al 4.00 1.50 -0.12", "O 0.53 -3.33 -2.62", "Al 3.85 -1.52 1.26", "O 4.43 -0.29 0.08"]}, "notes_on_the_results": {"doubts": ["In r²SCAN a form with the displaced host atom further from the guest, or the host further rearranged, lies up to 0.2 eV below the lowest compact form. It isn't the zero here, so the barrier may be too low by that much, or the defect may break up before it travels."]}, "warnings_in_any_run_including_those_set_aside": {"cutoff_below_recommended": "The cutoff of 420 eV is below the recommended 500 eV.", "changed_orbitals": "An atom's p, d or f electrons moved to other orbitals or atoms between two SCF runs.", "changed_spin": "The magnetic moment of an atom or the cell changed by 0.3 Bohr magnetons between two SCF runs.", "lost_moment": "An atom or the cell lost its initial magnetic moment.", "neb_electronic_states": "The barrier may be based on energies from two different electronic states.", "neb_end_point": "The first end point is at least 0.181 eV higher than another geometry on the same side of the energy maximum, so the barrier from this end point is underestimated."}, "run_times": ["a first look at one charge, with several r²SCAN relaxations side by side, in our DFT code (81 atoms): 266 s on 16 vCPUs (AMD EPYC).", "a stretch of the search, which is many r²SCAN relaxations and elastic bands, in our DFT code, 15 runs (81 to 321 atoms): 1,558 to 7,743 s each on 16 vCPUs (AMD EPYC, Intel Xeon).", "r²SCAN single point, in our DFT code, 4 runs (81 atoms): 12 to 17 s each on 16 vCPUs (AMD EPYC).", "r²SCAN single point, at the higher cutoff and on the finer mesh, in our DFT code, 6 runs (321 atoms): 185 to 269 s each on 16 vCPUs (AMD EPYC).", "relaxations in r²SCAN and then in HSE06, in our DFT code (81 atoms): 132 s on 16 vCPUs (AMD EPYC).", "elastic bands in r²SCAN and then in HSE06, with their ends' relaxations, in our DFT code, 5 runs (81 atoms): 425 to 1,504 s each on 16 vCPUs (AMD EPYC).", "HSE06 single point, in our DFT code (81 atoms): 103 s on 16 vCPUs (AMD EPYC)."]}